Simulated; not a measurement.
{"formula": "CrZnAl2", "space_group": "I-4m2", "property": "relaxed structure and formation energy", "method": {"name": "r²SCAN", "program": "dft", "known_error": "On magnetic metals in our tests, it missed measured formation enthalpies by 0.08 eV per atom and volumes by 2% on average. Its competing phases and elements may have used any of our builds. Put on one zero, their energies agreed within 0.13 meV per atom in nine of ten, but about one magnetic run in fifty ended in another state."}, "notes": ["A learned potential took the relaxation's first steps, and DFT finished it. No distortion of lower symmetry was looked for, except any that an order of spins or orbitals brings, so the crystal may be unstable against one.", "The hull is built from a list of measured and predicted phases of these elements, in the same method. Most of those were relaxed by a learned potential and then loosely by DFT, which in a few left the potential's cell as it was.", "In our tests the cohesive energies of 22 transition metals missed by 0.4 eV per atom on average, and a compound carries its elements' errors in proportion.", "The states at the Fermi level are averaged over about 0.1 eV.", "A label such as Al1 counts that element's sites, in the structure's order.", "The formation energy is relative to antiferromagnetic bcc Cr, hcp Zn and fcc Al.", "Our list of phases has no other structure of this formula, so none was compared.", "r²SCAN puts the magnetic metals Cr, Fe and Co too low in energy beside many of their compounds, so one that has been made can seem unstable, most of all where that element is among its competing phases. In our tests, the formation energies of CoSb, Co₂P, Zr₂Co, HfCo₂, FeGe, FeSi and Cr₃Si lay about 0.1 to 0.2 eV per atom above measured ones, but those of Pt's alloys with Cr or Fe (CrPt₃, FePt, FePt₃ and Fe₃Pt) lay about as far below.", "r²SCAN can give a metal moments that are too large, or that the real one lacks, and can choose the wrong order."], "structure": {"cell": {"a": 3.789, "c": 8.1}, "sites": [["Cr", "2a", 0, 0, 0], ["Zn", "2c", 0, 0.5, 0.25], ["Al", "2b", 0, 0, 0.5], ["Al", "2d", 0, 0.5, 0.75]], "relaxed_in": "r²SCAN", "before_relaxation": {"source": "a calculated one from the Alexandria database", "space_group": "I-4m2", "cell": {"a": 3.645, "c": 8.289}, "sites": [["Cr", "2a", 0, 0, 0], ["Zn", "2c", 0, 0.5, 0.25], ["Al", "2b", 0, 0, 0.5], ["Al", "2d", 0, 0.5, 0.75]]}}, "values": {"formation_energy_eV_per_atom": -0.105, "energy_above_hull_meV_per_atom": 57, "cohesive_energy_eV_per_atom": 3.14, "band_gap_eV": 0.0, "states_at_fermi_level_per_eV_per_atom": 0.4, "unenhanced_sommerfeld_coefficient_mJ_per_K2_per_mol_of_atoms": 0.94, "density_g_per_cm3": 4.89, "volume_Å3_per_atom": 14.54, "magnetic_order": "antiferromagnetic", "kind_of_order_is_decided_in_this_method": true, "net_moment_μB_per_formula_unit": 0.0, "dimensions_of_bonding": 3, "is_polar": false, "nearest_neighbours_Å": {"Cr–Al": 2.68, "Zn–Al": 2.68}, "neighbours": {"Cr": "8 Al (4 at 2.68 and 4 at 2.77 Å) and 4 Zn at 2.77 Å [cuboctahedron]", "Zn": "8 Al (4 at 2.68 and 4 at 2.77 Å) and 4 Cr at 2.77 Å [cuboctahedron]", "Al1": "4 Cr at 2.68 Å, 4 Zn at 2.77 Å and 4 Al at 2.77 Å [cuboctahedron]", "Al2": "4 Zn at 2.68 Å, 4 Cr at 2.77 Å and 4 Al at 2.77 Å [cuboctahedron]"}, "shortest_distances_of_other_pairs_Å": {"Cr–Cr": 3.79, "Zn–Zn": 3.79}, "lowest_mixture_of_other_formulas": [{"formula": "CrAl3", "space_group": "I4/mmm", "share_of_atoms": 0.667, "formation_energy_eV_per_atom": -0.201, "structure_is_from": "the Materials Project"}, {"formula": "CrZn2", "space_group": "P6_3/mmc", "share_of_atoms": 0.25, "formation_energy_eV_per_atom": -0.114, "structure_is_by_analogy": true}, {"formula": "Zn", "share_of_atoms": 0.083}], "energy_above_that_mixture_meV_per_atom": 57}, "run_times": {"relaxation_and_ground_state": ["The learned potential PET-OMat, first guess at the structure, which DFT may not use (4 atoms): 10 s on 4 vCPUs (Intel Xeon).", "r²SCAN single point, 7 runs: from 6 s (4 atoms, 200 k-points, spin-polarised) to 19 s (8 atoms, 726 k-points, spin-polarised) on 4 vCPUs (AMD EPYC), summing to 84 s.", "r²SCAN single point (8 atoms, 512 k-points, spin-polarised, light settings): 8 s on 16 vCPUs (AMD EPYC).", "r²SCAN relaxation, 2 runs (4 atoms): 10 s (600 k-points, 5 steps) and 22 s (800 k-points, spin-polarised, 7 steps) on 4 vCPUs (AMD EPYC).", "r²SCAN relaxation, 4 runs (spin-polarised): from 7 s (8 atoms, 300 k-points, 5 steps) to 20 s (4 atoms, 3,888 k-points, 5 steps) on 16 vCPUs (AMD EPYC), summing to 57 s.", "r²SCAN single point with band energies (8 atoms, 726 k-points, bands at 175 k-points, spin-polarised): 12 s on 16 vCPUs (AMD EPYC).", "Together these used 29 vCPU-minutes."]}}